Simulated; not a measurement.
{"formula": "WMoSe2S2", "space_group": "P-6m2", "property": "point defect", "of": {"defect": "W vacancy"}, "method": {"name": "HSE06 supercell at one k-point, with the atoms held where r²SCAN+rVV10 left them after a search in PBEsol, and corrected for its size", "program": "VASP 6.6.1, with our DFT code for the band gap and the permittivities, and pydefect 0.10.1 for the correction"}, "notes": ["Charges from +2 to −4 were calculated, in a supercell of 54 atoms whose images lie 9.7 Å apart. There, at one mean-value k-point, away from Γ, VASP relaxed 33 defect structures with PBEsol, and then, with r²SCAN+rVV10, the best at each charge that the defect held. A relaxation stops, often at its first step in the second functional, once it is predicted to gain under 4 meV more in the first or 8 meV in the second, and that gain is counted. One that runs out of steps may have up to 50 meV left. The size correction (after Kumagai and Oba) uses a static permittivity of 6.1 to 14.9 by axis.", "At a charge of −2 or above, the vacancy's holes can bond the anions around it in many ways. So further starting structures brought those anions together, or moved one towards the empty site. The most promising new structures, if any, were also relaxed in r²SCAN+rVV10, and count where it finds them clearly lower. A still lower one isn't ruled out.", "Each charge's spin was chosen at a k-point that splits degenerate levels, and in PBEsol unless another came close there, so a higher one may be the true one."], "caution": "Some of these results are doubtful; see the notes after them.", "values": {"host_band_gap_eV": 1.25, "stable_charges": [0, -1, -2], "transition_levels": [{"charges": "0/-1", "above_valence_band_eV": null, "below_conduction_band_eV": null}, {"charges": "-1/-2", "above_valence_band_eV": null, "below_conduction_band_eV": null}]}, "structure": {"cell": {"a": 3.232, "c": 12.814}, "sites": [["W", "1a", 0, 0, 0], ["Mo", "1d", "1/3", "2/3", 0.5], ["Se", "2g", 0, 0, 0.3687], ["S", "2h", "1/3", "2/3", 0.1204]], "relaxed_in": "r²SCAN+rVV10", "starting_structure": "a calculated one from the Alexandria database"}, "ground_state": {"method": "r²SCAN+rVV10", "program": "our DFT code", "energy_above_hull_meV_per_atom": 13, "magnetic_order": "none"}, "notes_on_the_results": {"notes": ["VASP then ran HSE06 on four of the defect's structures and on the perfect cell, with the atoms held. Those are the states that were stable in r²SCAN or might become so, and the hybrid hasn't tested any other charge. The valence-band top is the perfect cell's highest level, moved by r²SCAN's step from its k-point to the true top, and the gap of 1.3 eV is HSE06's by our DFT code. These values leave out spin–orbit coupling, which narrows the ground state's gap by 0.04 eV.", "A carrier that is widely spread in r²SCAN isn't shown to be localised in the hybrid. In so small a cell its exchange with itself and the size correction then make its level too deep, so that isn't settled. In our tests such acceptors came out 0.15 to 0.35 eV deeper than measured.", "As the Fermi level rises through the gap, the defect's charge goes from 0 to −1, then −2. (0/−1) isn't settled, and came out 0.22 eV above the valence-band top and 1.04 eV below the conduction-band bottom. (−1/−2) isn't settled, and came out 0.87 eV above the valence-band top and 0.39 eV below the conduction-band bottom. No positive state was found to be stable in the gap.", "Counting from the valence-band top, the study from r²SCAN+rVV10's energies, in the same gap, has (0/−1) not settled; (−1/−2) at 0.60 eV.", "At a charge of −2, with two unpaired electrons and 89% of the atoms' spin on six W, its 6 nearest S (at first 2.42 Å away) move about 0.05 Å outwards. At a charge of −1, with one unpaired electron and 78% of the atoms' spin on four W, its 6 nearest S (at first 2.42 Å away) move about 0.05 Å outwards. At a charge of 0, its 6 nearest S (at first 2.42 Å away) move about 0.05 Å outwards.", "In r²SCAN another spin lay about as low at a charge of −2. The hybrid wasn't run with that spin, so such a charge may be more stable than it seems here.", "The remaining notes are on the crystal's structure and ground state.", "At its size, the gap in r²SCAN+rVV10 is typically 20 to 40% too narrow, by our tests, and can be under half the real one."], "on_the_method": {"known_error": "This sort of defect wasn't checked systematically, but donors' levels deeper than 0.1 eV were 0.3 eV from measured ones on average, and anion vacancies' 0.5 eV."}}, "run_times": {"this_property": ["Our DFT code, r²SCAN single point, 2 runs (6 atoms): 3 s (98 k-points) and 6 s (432 k-points) on 4 vCPUs (AMD EPYC).", "Our DFT code, r²SCAN single point with band energies, 3 runs (6 atoms): from 6 s (300 k-points, bands at 12 k-points) to 20 s (300 k-points, bands at 124 k-points) on 4 vCPUs, summing to 35 s.", "Our DFT code, HSE06 single point with band energies (6 atoms, 243 k-points, bands at 2 k-points): 54 s on 16 vCPUs (Intel Xeon).", "Our DFT code, HSE06 single point (6 atoms, 243 k-points): 59 s on 16 vCPUs (AMD EPYC).", "Our DFT code, r²SCAN DFPT Γ-point phonons, permittivity and Born charges with their ground state (6 atoms, 300 k-points, further k-points of its own for the field's response): 19 s on 16 vCPUs (AMD EPYC).", "pydefect, finite-size charge corrections, 34 runs: 2 to 4 s each on 4 vCPUs, summing to 90 s.", "Its runs, timed or not, include those on the perfect crystal, and the semilocal search for the defect's structures."]}}